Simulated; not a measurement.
{"formula": "Sc8In2Ga", "space_group": "Immm", "property": "a calculation that gave no result", "of": {"calculation": "magnetocrystalline anisotropy", "settings": {"functional": "r2SCAN", "self-consistent": false}}, "method": {"name": "magnetocrystalline anisotropy, for the crystal as relaxed in r²SCAN", "program": "dft"}, "notes": ["The remaining notes are on the crystal's structure and ground state.", "r²SCAN can give a metal moments that are too large, or that the real one lacks, and can choose the wrong order."], "structure": {"cell": {"a": 5.017, "b": 6.666, "c": 15.174}, "sites": [["Sc", "4g", 0, 0.2503, 0], ["Sc", "4i", 0, 0, 0.1885], ["Sc", "8l", 0, 0.2342, 0.3641], ["In", "4j", 0.5, 0, 0.3151], ["Ga", "2b", 0, 0.5, 0.5]], "relaxed_in": "r²SCAN", "starting_structure": "a calculated one from the Alexandria database"}, "ground_state": {"method": "r²SCAN", "program": "dft", "energy_above_hull_meV_per_atom": 104, "magnetic_order": "ferromagnetic"}, "notes_on_the_results": {"notes": ["The anisotropy is not settled, since the spins' response to spin–orbit coupling could not be solved."]}, "run_times": {"this_calculation": ["r²SCAN single point with force-theorem magnetic anisotropy, stopped by an error (11 atoms, 144 k-points, spin-polarised): 55 s on 16 vCPUs (Intel Xeon)."]}}